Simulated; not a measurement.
{"formula": "Zn4Se3S", "space_group": "R3m", "property": "point defect", "of": {"defect": "interstitial Se"}, "method": {"name": "HSE06 supercell at one k-point, with the atoms held where r²SCAN left them after a search in PBEsol, and corrected for its size", "program": "VASP 6.6.1, with our DFT code for the band gap and the permittivities, and pydefect 0.10.1 for the correction", "known_error": "This sort of defect wasn't checked systematically, but donors' levels deeper than 0.1 eV were 0.3 eV from measured ones on average, and anion vacancies' 0.5 eV."}, "notes": ["Charges from +2 to −2 were calculated, in a supercell of 56 atoms whose images lie 10.5 Å apart. There, at one mean-value k-point, away from Γ, VASP relaxed 22 defect structures with PBEsol, and then, with r²SCAN, the best at each charge that the defect held. A relaxation stops, often at its first step in the second functional, once it is predicted to gain under 4 meV more in the first or 8 meV in the second, and that gain is counted. One that runs out of steps may have up to 50 meV left. The size correction (after Kumagai and Oba) uses a static permittivity of 9.2 to 9.3 by axis.", "Each charge's spin was chosen at a k-point that splits degenerate levels, and in PBEsol unless another came close there, so a higher one may be the true one. Only its likeliest places were calculated, so a lower one may have been missed. Only the nearest neighbours are listed, so longer bonds may be left out.", "The remaining notes are on the crystal's structure and ground state.", "The gap in r²SCAN is typically 20 to 30% too narrow, by our tests."], "caution": "Some of these results are doubtful; see the notes after them.", "values": {"host_band_gap_eV": 2.47, "stable_charges": [1, 0], "transition_levels": [{"charges": "+1/0", "above_valence_band_eV": 0.35, "below_conduction_band_eV": 2.13}]}, "structure": {"cell": {"a": 3.957, "c": 38.791}, "sites": [["Zn", "3a", 0, 0, 0], ["Zn", "3a", 0, 0, 0.2482], ["Zn", "3a", 0, 0, 0.4966], ["Zn", "3a", 0, 0, 0.7448], ["Se", "3a", 0, 0, 0.3114], ["Se", "3a", 0, 0, 0.5598], ["Se", "3a", 0, 0, 0.8081], ["S", "3a", 0, 0, 0.0602]], "relaxed_in": "r²SCAN", "starting_structure": "a calculated one from the Alexandria database"}, "ground_state": {"method": "r²SCAN", "program": "our DFT code", "energy_above_hull_meV_per_atom": 9, "magnetic_order": "none"}, "notes_on_the_results": {"notes": ["VASP then ran HSE06 on five of the defect's structures and on the perfect cell, with the atoms held. Those are the states that were stable in r²SCAN or might become so, and the hybrid hasn't tested any other charge. The valence-band top is the perfect cell's highest level, moved by r²SCAN's step from its k-point to the true top, and the gap of 2.5 eV is HSE06's by our DFT code.", "As the Fermi level rises through the gap, the defect's charge goes from +1 to 0. (+1/0) lies 0.35 eV above the valence-band top and 2.13 eV below the conduction-band bottom. No negative state was found to be stable in the gap (though the crossing (0/−2) lies only 0.11 eV inside the conduction band).", "Counting from the valence-band top, the study from r²SCAN's energies, in the same gap, has (+1/0) at 0.39 eV; (0/−2) at 2.43 eV.", "At a charge of 0, it has 1 S at 2.20 Å and 2 Zn at 2.38 to 2.52 Å, and one S atom has moved 1.1 Å away from it. At a charge of +1, with one unpaired electron and 70% of the atoms' spin on one Se and one S, it has 1 S at 2.13 Å and 1 Zn at 2.46 Å, and one S atom has moved 1.2 Å away from it.", "Not every starting structure settled in the search for a distortion that traps a hole at a charge of −2, so a lower state at a charge of −1 may have been missed.", "HSE06 often makes so wide a gap too narrow, by a few tenths of an eV or, in the widest, by over 2 eV, so levels may lie further from one edge or both than is given, and one just inside the true gap may be missed."]}, "run_times": {"this_property": ["Our DFT code, r²SCAN single point (8 atoms, 64 k-points): 6 s on 4 vCPUs (Intel Xeon Platinum 8488C).", "Our DFT code, HSE06 single point (8 atoms, 64 k-points): 29 s on 16 vCPUs (AMD EPYC).", "Our DFT code, r²SCAN single point with band energies (8 atoms, 121 k-points, bands at 4 k-points): 11 s on 4 vCPUs (Intel Xeon Platinum 8488C).", "Our DFT code, r²SCAN DFPT Γ-point phonons, permittivity and Born charges with their ground state (8 atoms, 100 k-points, further k-points of its own for the field's response): 3.2 min on 4 vCPUs (AMD EPYC 7R32).", "pydefect, finite-size charge corrections, 30 runs: 2 to 4 s each on 4 vCPUs (AMD EPYC), summing to 78 s.", "Its runs, timed or not, include those on the perfect crystal, and the semilocal search for the defect's structures."]}}